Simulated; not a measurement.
{"formula": "Ba3SrAu3", "space_group": "P2_1/m", "property": "orbital make-up of the electronic states", "method": {"name": "r²SCAN, with Löwdin's projections of the states", "program": "our DFT code", "known_error": "In our tests on 61 crystals, our DFT code and VASP agreed within 0.05 eV on a centre and 1 point on a share nine times in ten, but another choice of orbitals often changes a share by 10 to 60% of itself, and typically moves a centre by 0.1 eV, or by 0.3 for an early metal's d and 0.7 for a metal's p."}, "notes": ["Our DFT code projects the states on free atoms' orbitals, made orthogonal by Löwdin's method, and our own script averages over energy, so counts and shares are approximate.", "A shell's centre is the mean energy of the middle 80% of its filled states, over all its element's atoms, and its marks are the means around their 10% and 90% points. Its count includes its share of the bonds, so a formally empty shell has one too.", "Energies are from the Fermi level, and states are counted down to −12 eV, or −17 for Ba 5p. A shell may have gaps between its marks, so its centre is a mean and needn't be a level. Weight in a distant band can pull a mark far out, and the centre too.", "Densities of states are of both spins, and are converged to about 5%, except beside narrow peaks and in dips. Those at the Fermi level are averaged over about 0.1 eV, so beside a steep edge they take in its tail.", "The rest of the states lies in shells that aren't named, such as most elements' outer s, or in no orbital, as between the atoms. Most metals' empty p shells aren't projected on, so their neighbours' counts and shares take in part of that weight.", "The empty d shells of Ba and Sr are projected on for the shares, and not for the counts.", "The d shells of Ba and Sr are wide enough to take in part of the neighbours' states, so their weight at the Fermi level can be too high.", "These states are calculated without spin–orbit coupling, which would split Au 5d and Ba 5p."], "values": {"filled_shells": {"Ba 5p": {"electrons_per_atom": 6.0, "centre_eV": -14.45, "lower_mark_eV": -14.7, "upper_mark_eV": -14.3}, "Au 5d": {"electrons_per_atom": 9.9, "centre_eV": -4.77, "lower_mark_eV": -5.0, "upper_mark_eV": -4.6}}, "states_at_the_fermi_level_per_eV_per_atom": 0.65, "mean_states_per_eV_per_atom_in_ranges_from_the_fermi_level": {"−1.5 to 0 eV": 0.48, "−0.3 to 0 eV": 0.64, "0 to 0.3 eV": 0.71, "0 to 1.5 eV": 1.18}, "shares_at_the_fermi_level_percent": {"Ba 5d": 49, "Sr 4d": 11, "Au 5d": 1, "the rest": 38}, "states_at_the_fermi_level_per_eV_per_atom_of_its_element": {"Ba 5d": 0.74, "Sr 4d": 0.51, "Au 5d": 0.022}}, "structure": {"cell": {"a": 9.273, "b": 4.671, "c": 13.129, "beta": 90.88}, "sites": [["Ba", "2e", 0.1081, 0.25, 0.1289], ["Ba", "2e", 0.6303, 0.25, 0.1294], ["Ba", "2e", 0.6294, 0.25, 0.6169], ["Sr", "2e", 0.1265, 0.25, 0.6248], ["Au", "2e", 0.1147, 0.25, 0.3796], ["Au", "2e", 0.1337, 0.25, 0.875], ["Au", "2e", 0.6292, 0.25, 0.3722]], "relaxed_in": "r²SCAN", "starting_structure": "a calculated one from the Alexandria database"}, "ground_state": {"method": "r²SCAN", "program": "our DFT code", "energy_above_hull_meV_per_atom": 44, "magnetic_order": "none"}, "notes_on_the_results": {"notes": ["Within 1.5 eV of the Fermi level the density of states, per eV and atom and averaged over about 0.1 eV, is highest (1.66) at +1.45 eV. Within 1.5 eV of the Fermi level it is lowest (0.071) at the lower end of that range."]}, "run_times": {"this_property": ["Our DFT code, r²SCAN single point with density of states, 2 runs (14 atoms, 96 k-points, 490-point k-mesh for the density of states): 99 s to 1.8 min each on 16 vCPUs (Intel Xeon).", "Of these, the runs added for the analysis of the shells (methods run: r²SCAN) used 28 vCPU-minutes.", "Of these, the runs added for the analysis of the Fermi level (methods run: r²SCAN) used 26 vCPU-minutes.", "A calculation may also rest on runs that weren't added for it."]}}